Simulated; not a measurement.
{"formula": "Ti6VBi", "space_group": "Amm2", "property": "magnetic moments under pressure", "method": {"name": "r²SCAN, from cells of slightly less and more volume with the shape and atoms relaxed, at 0 K", "program": "dft", "known_error": "In our tests of r²SCAN on three strongly magnetic metals, the net moment's fall with pressure was within 12% of the measured one in two of them, but three times too small in YFe₂, and in 29 crystals whose d ln m/d ln V was 1 or more, another meta-GGA found no magnetic order in half, and typically differed by a factor of two in the rest."}, "notes": ["The values leave out spin–orbit coupling.", "The remaining notes are on the crystal's structure and ground state.", "r²SCAN can give a metal moments that are too large, or that the real one lacks, and can choose the wrong order."], "caution": "Some of these results are doubtful; see the notes after them.", "values": {"log_moment_slope_with_log_volume": 1.83, "hydrostatic_bulk_modulus_GPa": 102}, "structure": {"cell": {"a": 4.657, "b": 6.501, "c": 9.512}, "sites": [["Ti", "2a", 0, 0, 0], ["Ti", "2b", 0.5, 0, 0.2416], ["Ti", "4d", 0, 0.2291, 0.2444], ["Ti", "4e", 0.5, 0.2291, 0.5023], ["V", "2a", 0, 0, 0.4879], ["Bi", "2b", 0.5, 0, 0.7627]], "relaxed_in": "r²SCAN", "starting_structure": "a calculated one from the Alexandria database"}, "ground_state": {"method": "r²SCAN", "program": "dft", "energy_above_hull_meV_per_atom": 53, "magnetic_order": "antiferromagnetic"}, "notes_on_the_results": {"notes": ["With 2% less and more volume (steps of 0.02 in ln V), and the shape and atoms relaxed, in the same magnetic order, the pressure changes by +2.12 and −1.95 GPa, which is a bulk modulus of 102 GPa. Each 1% of volume changes a by 0.39%, b by 0.21% and c by 0.40%.", "The integral of the spin density's size, which is 1.03 μB per atom, changes by −3.78% when squeezed and by +3.55% when stretched, so d ln m/d ln V is 1.83.", "In this method a strain lowers the structure's energy, so it is mechanically unstable, and these results are for it with its symmetry kept."]}, "run_times": {"this_property": ["r²SCAN relaxation in a fixed cell, 8 runs (16 atoms, 320 k-points, spin-polarised): from 1.9 min (4 steps) to 4.7 min (5 steps) on 16 vCPUs (Intel Xeon), summing to 20 min."]}}